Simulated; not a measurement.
{"material": "amorphous Si₄₅Y₃₅B₂₀ oxynitride with 50% N", "nominal_atomic_percent": {"B": 8.4, "N": 28.99, "O": 28.99, "Si": 18.91, "Y": 14.71}, "how_its_cells_were_made": "The learned potential PET-MAD-S 1.6 cooled 6 melts of about 100 atoms (starting temperature 3900 to 4400 K) at 110 to 120 K/ps, with its pressure corrected to DFT's, to 45% of their starting temperature, and then to 300 K in a few ps. VASP, in r²SCAN+rVV10 without spin, then relaxed each glass's atoms and volume at 0 K. Springs kept the hot anions from pairing. So fast a quench leaves more disorder than a real glass has, and the composition may really crystallise or unmix.", "caution": "Some of these results are doubtful; see the notes after them.", "cell": "Number 4 of 6. One cell's values scatter about the glass's.", "atoms_in_the_cell": {"B": 8, "N": 29, "O": 29, "Si": 19, "Y": 15}, "structure": {"method": "A learned potential's quench, last relaxed in r²SCAN+rVV10 by our DFT code.", "cubic_cell_side_angstrom": 10.769, "positions_angstrom": {"B": [[6.95, 0.04, 5.71], [4.97, 9.17, 5.07], [6.63, 8.21, 3.37], [6.94, 10.76, 2.18], [9.55, 1.39, 8.47], [8.04, 8.87, 6.67], [1.53, 1.72, 6.75], [8.99, 4.21, 2.2]], "N": [[5.57, 10.53, 5.24], [8.04, 9.93, 5.69], [0.48, 7.39, 0.75], [7.49, 0.05, 0.84], [9.59, 2.71, 8.47], [7.6, 4.1, 2.6], [2.1, 9.76, 0.84], [10.77, 4.85, 10.16], [5.49, 8.18, 4.22], [3.18, 4.68, 3.74], [9.11, 7.84, 6.55], [3.3, 7.25, 0.94], [6.5, 1.18, 2.88], [0.22, 0.35, 2.47], [9.78, 5.29, 6.24], [4.97, 2.47, 4.83], [6.98, 9.32, 2.49], [8.51, 5.79, 8.59], [1.61, 7.07, 6.34], [6.05, 8.88, 10.29], [6.95, 2.7, 0.35], [5.03, 5.52, 9.39], [9.51, 5.53, 1.8], [4.37, 5.14, 6.55], [8.51, 7.91, 0.52], [5.68, 5.15, 4.25], [1.53, 2.63, 2.91], [7.44, 6.98, 3.07], [7.1, 8.87, 7.78]], "O": [[4.99, 3.24, 2.31], [2.15, 1.72, 7.99], [6.92, 6.36, 6.52], [3.17, 3.02, 10.51], [9.8, 1.83, 4.27], [4.91, 0.89, 0.19], [5.49, 5.82, 1.79], [0.96, 2.94, 6.38], [2.13, 9.16, 7.99], [3.85, 7.35, 7.98], [10.39, 8.13, 9.07], [6.92, 3.88, 6.18], [3.81, 0.47, 3.28], [9.77, 3.09, 1.98], [7.2, 1.4, 6.02], [3.64, 8.92, 5.65], [4.64, 10.14, 8.47], [5.25, 2.48, 7.59], [1.42, 0.59, 6.02], [2.38, 5.05, 8.33], [0.14, 9.35, 4.99], [1.1, 1.33, 0.1], [9.75, 8.1, 3.0], [10.22, 9.93, 0.15], [9.66, 0.15, 8.32], [1.56, 5.04, 1.6], [0.69, 5.05, 4.11], [1.99, 8.14, 3.12], [6.76, 0.63, 9.13]], "Si": [[1.66, 4.28, 3.08], [6.23, 9.85, 8.79], [6.62, 2.76, 2.0], [6.54, 1.12, 10.68], [10.72, 2.01, 2.92], [0.23, 5.67, 0.83], [6.63, 5.51, 2.9], [3.96, 5.64, 8.12], [6.01, 2.52, 6.22], [4.61, 3.84, 3.85], [0.67, 10.72, 0.86], [8.56, 6.25, 6.93], [7.24, 9.11, 0.71], [10.09, 8.35, 10.63], [2.81, 8.12, 6.92], [5.92, 5.23, 5.94], [5.16, 0.93, 4.04], [1.94, 8.13, 1.44], [8.84, 7.14, 2.08]], "Y": [[3.06, 1.52, 1.39], [9.44, 3.13, 6.07], [8.61, 4.09, 9.94], [4.1, 1.46, 8.9], [2.14, 4.82, 5.93], [9.29, 10.15, 3.81], [3.98, 5.06, 0.42], [0.16, 6.18, 8.3], [1.22, 3.08, 9.52], [1.9, 10.27, 4.15], [6.7, 6.98, 9.05], [3.64, 8.75, 9.96], [0.06, 9.48, 7.2], [10.64, 7.06, 4.83], [3.9, 6.9, 3.22]]}}, "density": {"method": "The volume that VASP's r²SCAN+rVV10 gave after the learned potential's quench.", "known_error": "It was 4% from the measured density (root mean square) in 45 oxide glasses and dense films.", "g_per_cm3": 3.75}, "thermal_conductivity": {"method": "Calculated by the harmonic theory of Allen and Feldman, in r²SCAN+rVV10 without spin, by our plane-wave PAW DFT code. That relaxed the cell's atoms again at its volume, to 0.003 eV/Å, and found its force constants by perturbation theory, at 500 eV and Γ. They were interpolated to 4×4×4 wavevectors, with the long-ranged forces of the Born charges. A mode's diffusivity sums its couplings to the others by the heat flux, and we gave that sum's delta function a Gaussian's standard deviation of 1.5 meV, which is four spacings of the lower half of the modes. The modes have Bose–Einstein statistics, and the structure is frozen at every temperature. Anharmonicity, the long free paths of sound waves, any electrons' heat and a film's interfaces are left out.", "known_error": "It usually reads low, and it failed its check on films. For about 55 bulk oxide glasses at room temperature, it gave a median 0.8 of the measured value, and 0.65 to 1.1 for eight in ten. About a quarter of those were measured as diffusivities, which we multiplied by our own heat capacities. For 19 oxide and nitride films the median was 0.8 too, but that range was 0.5 to 1.6, and it predicted the changes between one laboratory's films no better than assuming none. In–Zn and In–Ga–Zn oxides read 0.45 to 0.75, and no oxide of Hf or Zr could be checked. Other temperatures are nearly unchecked, and the cold values can be much lower still, as Si₃N₄'s was at 100 K.", "at_300_k_w_per_m_k": 0.791, "along_x_y_and_z_at_300_k_w_per_m_k": [0.75, 0.933, 0.691], "by_temperature_w_per_m_k": {"100 K": 0.382, "150 K": 0.537, "200 K": 0.649, "250 K": 0.73, "300 K": 0.791, "400 K": 0.873, "500 K": 0.922, "600 K": 0.954}}, "dielectric_response": {"method": "Perturbation theory in r²SCAN+rVV10 by our DFT code, on a shifted 2×2×2 mesh, with the ions' part from the harmonic modes at Γ. One soft mode can dominate that part in a cell.", "known_error": "These weren't themselves checked against measurements. In 356 oxide cells both constants were a median 2% above those of a method in VASP, whose static constant erred by about 25% against measured oxides. That one was 1.6 to 1.8 times too high for five of nine films with much La or Zr, and only 0.4 to 0.6 of the four highest measured constants, those of Nb₂O₅, SrTa₂O₆, LaLuO₃ and a bismuth borate.", "electronic_dielectric_constant": 3.82, "static_dielectric_constant": 10.6, "mean_born_charges_e": {"B": 2.14, "N": -2.43, "O": -2.13, "Si": 3.2, "Y": 3.62}}, "notes_on_the_results": {"caution": ["In this cell, as last relaxed in r²SCAN+rVV10 by our DFT code, boron has only two neighbours within 2 Å at 1 of 8 sites. The learned potential's fast quench often leaves such atoms, which a real glass needn't have. In r²SCAN+rVV10, cells with them typically have a harmonic mode at 1,800 to 2,100 cm⁻¹, which cells without them lack."]}, "run_times": ["r²SCAN+rVV10 relaxation, perturbation theory with a field and Allen–Feldman sums in our DFT code (100 atoms): 377 s on 16 vCPUs (AMD EPYC)."]}